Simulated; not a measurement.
{"formula": "RbCr3S5", "space_group": "C2/m", "property": "lattice thermal conductivity", "of": {"temperature_K": 600}, "method": {"name": "the phonons' Boltzmann equation with three-phonon, four-phonon and isotope scattering but none by spins, and wave-like tunnelling between branches, on forces from r²SCAN", "program": "The DFT code, phono3py 4.13 and FourPhonon 1.3, with our own scripts for the force constants", "known_error": "In our test of r²SCAN near 300 K on 44 crystals that are bonded in three dimensions, it lay typically 13% above single crystals' measured values and 50% above polycrystals', and one in ten was off by a factor of 2. None of those was a metal or a magnet, or held hydrogen."}, "notes": ["The crystal is taken as perfectly ordered, and any mixing of its elements on one kind of site, as in a solid solution, would usually lower the conductivity, and greatly if their masses differ widely.", "The conductivity is a mean over directions, for the perfect lattice as it is at 0 K, whether or not that survives to this temperature.", "The force constants were fitted to the forces in 40 randomly displaced supercells, with Born charges found by perturbation theory with PBEsol+U, on the crystal as relaxed in that, with a U of 2.8 eV on Cr.", "The strongest bonds set the cubic forces' share, which says little of a loosely held atom.", "The carriers' medians are weighted by the heat that each mode carries, and that of the free path needn't be the product of the other two. These medians follow whichever modes still carry the heat, so more scattering can raise them.", "The carriers' speed along a direction is only its part that way, and the figures that name no direction are of the mean.", "Branches are counted from the lowest at each wavevector.", "The phonons' mesh has 390 wavevectors, and a listed mode's share of the heat is that of all its equivalent wavevectors together. The modes nearest Γ also stand for the longer waves that the mesh misses, so their shares, and those of the lowest frequencies, depend on the mesh. The four-phonon rates are sampled at random, so the lifetime and share of a mode that is scattered mostly that way can be far off.", "Tunnelling between branches is in the conductivity, and is left out of the shares of the heat and of the medians.", "An element's sites are numbered in the order in which the structure lists them.", "The heat capacity and the diffusivity too are the vibrations' alone.", "Wavevectors q are in the reciprocal axes of the conventional cell.", "The remaining notes are on the crystal's structure and ground state.", "r²SCAN can choose the wrong magnetic order, or give one to a crystal that really has none."], "caution": "The crystal's structure or ground state is in some doubt; see the notes after the results.", "structure": {"cell": {"a": 19.538, "b": 3.533, "c": 12.197, "beta": 123.03}, "sites": [["Rb", "4i", 0.246, 0, 0.3332], ["Cr", "2a", 0, 0, 0], ["Cr", "2c", 0, 0, 0.5], ["Cr", "4i", 0.3363, 0, 0.1112], ["Cr", "4i", 0.486, 0, 0.731], ["S", "4i", 0.0755, 0, 0.8936], ["S", "4i", 0.0912, 0, 0.4175], ["S", "4i", 0.2427, 0, 0.8836], ["S", "4i", 0.4207, 0, 0.8476], ["S", "4i", 0.425, 0, 0.3494]], "relaxed_in": "r²SCAN", "starting_structure": "a calculated one from the Materials Project"}, "values": {"conductivity_W_per_m_K": 2.9, "conductivity_by_axis_W_per_m_K": {"a": 1.4, "b": 5.1, "c": 2.3}, "principal_conductivities_W_per_m_K": [1.3, 2.3, 5.1], "isotopically_pure_conductivity_W_per_m_K": 2.9, "conductivity_in_100_nm_grains_W_per_m_K": 2.4, "conductivity_by_axis_within_one_100_nm_grain_W_per_m_K": {"a": 1.1, "b": 4.4, "c": 1.7}, "frequency_below_which_heat_is_carried_in_100_nm_grains_cm-1": {"50%": 105, "90%": 197}, "percent_of_heat_by_the_lowest_three_branches_in_100_nm_grains": 34, "lattice_thermal_diffusivity_mm2_per_s": 1.4, "isochoric_heat_capacity_MJ_per_m3_K": 2.05, "heat_carriers": {"median_free_path_nm": 9.4, "median_speed_km_per_s": 2.6, "median_lifetime_ps": 3.9, "percent_of_heat_capacity_that_carries_half_the_heat": 2.1}, "heat_carriers_along_the_best_direction": {"median_speed_km_per_s": 2.2, "median_lifetime_ps": 3.1, "percent_of_heat_capacity_that_carries_half_the_heat": 3.3}, "heat_carriers_along_the_worst_direction": {"median_speed_km_per_s": 1.8, "median_lifetime_ps": 12, "percent_of_heat_capacity_that_carries_half_the_heat": 0.17}, "frequency_below_which_heat_is_carried_cm-1": {"50%": 89, "90%": 191}, "percent_of_heat_by_frequency_cm-1": {"0 to 25": 7, "25 to 50": 27, "50 to 75": 13, "75 to 100": 8, "100 to 125": 17, "125 to 150": 9, "150 to 175": 5, "175 to 200": 7, "200 to 225": 3, "over 225": 5}, "percent_of_heat_by_branch": {"1": 14, "2": 14, "3": 16, "4": 1, "5": 3, "6": 2, "7 to 54": 50}, "modes_that_carry_the_most_heat": [{"branch": 3, "at": "q = (0, 1/13, 0)", "equivalent_wavevectors": 2, "frequency_cm-1": 43, "speed_km_per_s": 5.6, "lifetime_ps": 17, "percent_of_heat": 2.6}, {"branch": 3, "at": "q = (0, 0, 1/5)", "equivalent_wavevectors": 2, "frequency_cm-1": 35, "speed_km_per_s": 5.1, "lifetime_ps": 24, "percent_of_heat": 2.5}, {"branch": 3, "at": "q = (1/3, 0, −1/5)", "equivalent_wavevectors": 2, "frequency_cm-1": 31, "speed_km_per_s": 4.8, "lifetime_ps": 24, "percent_of_heat": 2.1}, {"branch": 3, "at": "q = (1/3, 1/13, −1/5)", "equivalent_wavevectors": 4, "frequency_cm-1": 51, "speed_km_per_s": 4.8, "lifetime_ps": 11, "percent_of_heat": 1.9}, {"branch": 3, "at": "q = (1/3, 0, 0)", "equivalent_wavevectors": 2, "frequency_cm-1": 35, "speed_km_per_s": 5.0, "lifetime_ps": 19, "percent_of_heat": 1.9}, {"branch": 2, "at": "q = (1/3, 0, −1/5)", "equivalent_wavevectors": 2, "frequency_cm-1": 20, "speed_km_per_s": 3.1, "lifetime_ps": 45, "percent_of_heat": 1.7}, {"branch": 2, "at": "q = (0, 1/13, 1/5)", "equivalent_wavevectors": 4, "frequency_cm-1": 32, "speed_km_per_s": 3.2, "lifetime_ps": 22, "percent_of_heat": 1.7}, {"branch": 1, "at": "q = (1/3, 0, −1/5)", "equivalent_wavevectors": 2, "frequency_cm-1": 17, "speed_km_per_s": 2.8, "lifetime_ps": 47, "percent_of_heat": 1.4}], "heat_capacity_weighted_anharmonic_linewidth_percent_of_frequency": 1.9, "cubic_forces_at_classical_thermal_displacements_percent_of_harmonic": 23, "four_phonon_percent_of_heat_carrying_phonons_scattering": 16, "tunnelling_percent_of_conductivity": 9}, "ground_state": {"method": "r²SCAN", "program": "dft", "energy_above_hull_meV_per_atom": 0, "magnetic_order": "antiferromagnetic", "kind_of_order_is_decided_in_this_method": false}, "notes_on_the_results": {"notes": ["The direction of the lowest principal value lies 9° from the normal to b and c.", "The forces are those of the antiferromagnetic state that was calculated, at 0 K. Its spins then have less symmetry than the crystal, so the fit averages the force constants over their domains, and misses the harmonic forces by 1.7%. Heat that the spins carry is left out, and so is their scattering of phonons. That scattering would lower the lattice's part, above all where the spins are disordered. In our test at 300 K, MnF₂, MnO and MnTe, and NiO and Fe₂O₃ with a U, came out at 0.7 to 1.4 times their measured conductivities, but Cr₂O₃ at 3.4 times.", "The conductivity would be 20% higher without four-phonon scattering, and 1% lower in the relaxation-time approximation.", "Our own correction for the longest sound waves, which phono3py's mesh samples poorly, gives 10% of the conductivity.", "The grains' walls are taken to scatter every phonon. The conductivity in grains includes 0.27 W/(m K) of tunnelling, which was calculated again with the walls' scattering added to the modes' widths. The values by axis within one grain include tunnelling.", "Tunnelling isn't calculated again for the mean values without four-phonon scattering and with one isotope of each element, but is held at 0.27 W/(m K).", "By the fitted force constants, the lowest optical mode at Γ is 64 cm⁻¹, with 39% of its kinetic energy on Rb, 34% on S (11% on S2 and 11% on S4) and 27% on Cr; and the lowest mode of the waves that double the cell, at the zone-boundary point q = (1, 0, 0), is 28 cm⁻¹, moving the atoms mostly along c, with 47% of its kinetic energy on S (15% on S2 and 14% on S4), 42% on Cr (18% on Cr4 and 11% on Cr2) and 11% on Rb. Under 40 cm⁻¹ the fit can be off by tens of cm⁻¹, and can hide a weak instability. A mode can be low because its atoms are heavy, so these shares needn't show which atom is held most loosely.", "A separate calculation of its harmonic spectrum, by frozen waves, found no imaginary mode at its own wavevectors.", "The remaining notes are on the crystal's structure and ground state.", "The magnetic order is undecided, since the lowest states are too close to rank with confidence.", "In its magnetic order, a distortion shifts atoms by up to 0.03 Å, which is averaged out in the structure that is given.", "Without a U, the gap in r²SCAN of a compound with moments on an open d shell can be several times too narrow."]}, "run_times": {"this_property": ["Drawing of randomly displaced supercells: 2 s on 4 vCPUs (AMD EPYC).", "r²SCAN single point, 44 runs (spin-polarised): from 41 s (108 atoms, 4 k-points) to 5.7 min (180 atoms, 12 k-points) on 16 vCPUs, summing to 67 min.", "PBEsol+U single point, 2 runs (36 atoms, spin-polarised): 14 s (20 k-points) and 35 s (90 k-points) on 16 vCPUs (AMD EPYC).", "PBEsol+U relaxation (36 atoms, 20 k-points, spin-polarised, 5 steps): 23 s on 16 vCPUs (AMD EPYC).", "PBEsol+U single point with band energies, 2 runs (36 atoms, 90 k-points, spin-polarised): 86 s (bands at 34 k-points) and 99 s (bands at 51 k-points) on 16 vCPUs (AMD EPYC).", "PBEsol+U DFPT permittivity and Born charges with their ground state (36 atoms, 40 k-points, further k-points of its own for the field's response, spin-polarised): 6.2 min on 16 vCPUs (AMD EPYC).", "phono3py and FourPhonon, phonon Boltzmann transport with three-phonon scattering and randomly sampled four-phonon processes, after a fit of force constants to given forces (18 atoms, 390 three-phonon q-points): 5.8 min on 16 vCPUs (AMD EPYC).", "Together these used 22 vCPU-hours."]}}